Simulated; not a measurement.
{"formula": "K2NaCuF6", "space_group": "Fm-3m", "property": "infrared spectrum", "method": {"name": "r²SCAN, from the harmonic vibrations at Γ and the Born charges, with those charges from Berry phases, and with the electronic permittivity in HSE06", "program": "dft", "known_error": "In our tests of r²SCAN on 200 measured infrared and Raman lines of 41 crystals, half of the frequencies were within 1.6% and nine in ten within 7%, soft ones worst, but no intensity was compared with a measurement; none of those tests was on a magnet."}, "notes": ["In our tests HSE06's electronic permittivity was 5% below the measured one in MnO, and 7 to 25% below PBEsol+U's in four oxides.", "By symmetry, the optical modes are A1g + Eg + 2T2g, seen in Raman spectra alone; 4T1u, seen in infrared spectra alone; and T1g + T2u, seen in neither.", "Only a few kinds of bond are examined in naming a mode's motion, so it may also stretch others.", "The magnetic order has less symmetry than the atoms, and the modes are averaged over its domains, so any splitting that it causes is left out.", "The lines are at their harmonic, transverse frequencies. Stability away from Γ wasn't calculated. Intensities are areas, averaged over directions and for a mole of the formula as it's written. A relative one has the largest as 100, and is null where symmetry forbids the line. Only the main shares of the kinetic energy are given.", "The remaining notes are on the crystal's structure and ground state.", "r²SCAN can choose the wrong magnetic order, or give one to a crystal that really has none."], "caution": "The crystal's structure or ground state is in some doubt; see the notes after the results.", "values": {"infrared_active_lines": 4, "strongest_line_cm-1": 509, "its_intensity_km_per_mol": 891, "total_intensity_km_per_mol": 1597, "highest_polar_longitudinal_frequency_cm-1": 561, "lines": [{"frequency_cm-1": 38, "symmetry": "T1g", "relative_intensity": null, "raman_active": false, "kinetic_energy": "F 100%", "motion": "turns CuF₆ groups"}, {"frequency_cm-1": 118, "symmetry": "T1u", "relative_intensity": 38, "raman_active": false, "kinetic_energy": "K 71%, F 19%"}, {"frequency_cm-1": 120, "symmetry": "T2g", "relative_intensity": null, "raman_active": true, "kinetic_energy": "K 100%"}, {"frequency_cm-1": 185, "symmetry": "T2u", "relative_intensity": null, "raman_active": false, "kinetic_energy": "F 100%", "motion": "bends CuF₆ groups"}, {"frequency_cm-1": 235, "symmetry": "T1u", "relative_intensity": 40, "raman_active": false, "kinetic_energy": "Na 66%, F 33%"}, {"frequency_cm-1": 258, "symmetry": "T2g", "relative_intensity": null, "raman_active": true, "kinetic_energy": "F 100%", "motion": "bends CuF₆ groups"}, {"frequency_cm-1": 300, "symmetry": "T1u", "relative_intensity": 1, "raman_active": false, "kinetic_energy": "Cu 38%, F 38%, Na 24%", "motion": "bends CuF₆ groups"}, {"frequency_cm-1": 418, "symmetry": "Eg", "relative_intensity": null, "raman_active": true, "kinetic_energy": "F 100%", "motion": "stretches Cu–F antisymmetrically"}, {"frequency_cm-1": 509, "symmetry": "T1u", "relative_intensity": 100, "raman_active": false, "kinetic_energy": "F 70%, Cu 29%", "motion": "stretches Cu–F antisymmetrically"}, {"frequency_cm-1": 530, "symmetry": "A1g", "relative_intensity": null, "raman_active": true, "kinetic_energy": "F 100%", "motion": "stretches Cu–F symmetrically"}]}, "structure": {"cell": {"a": 8.187}, "sites": [["K", "8c", 0.25, 0.25, 0.25], ["Na", "4a", 0, 0, 0], ["Cu", "4b", 0.5, 0.5, 0.5], ["F", "24e", 0.2695, 0, 0]], "relaxed_in": "r²SCAN", "starting_structure": "a calculated one from the Materials Project"}, "ground_state": {"method": "r²SCAN", "program": "dft", "energy_above_hull_meV_per_atom": 0, "magnetic_order": "antiferromagnetic"}, "notes_on_the_results": {"notes": ["The Born charges, as means over directions and each element's atoms, are 1.17 for K, 1.28 for Na, 2.16 for Cu and −0.96 for F. A line's dipole needn't follow from the mean Born charges, since their principal values run from −1.46 to −0.72 for F. A flat surface's strongest phonon polariton, at which the permittivity is −1, lies at 544 cm⁻¹.", "The remaining notes are on the crystal's structure and ground state.", "Without a U, the gap in r²SCAN of a compound with moments on an open d shell can be several times too narrow."]}, "run_times": {"this_property": ["r²SCAN finite-difference Γ-point phonons with their ground state (20 atoms, 64 k-points, spin-polarised): 62 s on 16 vCPUs (AMD EPYC).", "r²SCAN single point with Berry-phase polarisation, 5 runs (20 atoms, 100 k-points, spin-polarised): 13 to 31 s each on 4 vCPUs (AMD EPYC), summing to 1.8 min.", "r²SCAN single point with Berry-phase polarisation, 8 runs (20 atoms, 100 k-points, spin-polarised): 13 to 28 s each on 16 vCPUs (AMD EPYC), summing to 2.4 min.", "HSE06 single point (20 atoms, 3×3×3 k-mesh, spin-polarised): 17 s on 16 vCPUs (AMD EPYC).", "HSE06 DFPT permittivity and Born charges with their ground state (20 atoms, 3×3×3 k-mesh, further k-points of its own for the field's response, spin-polarised): 1.8 min on 32 vCPUs (AMD EPYC).", "Together these used 2.1 vCPU-hours."]}}